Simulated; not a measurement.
{"formula": "CsRa2Ni2F9", "space_group": "R3m", "property": "Bader charges", "method": {"name": "r²SCAN+U (U = 2.4 eV on Ni), with Bader's analysis of the density", "program": "our DFT code", "known_error": "In our tests on over 100 crystals, our DFT code's and VASP's mean charges of an element differed by 0.01 e in the median, and by about 0.3 e at most, in perchlorates, where our DFT code's match a calculation with all the electrons."}, "notes": ["A Bader charge is not an oxidation state: in a salt it's usually smaller, and in an alloy it also counts how the atoms share the space.", "Our own script averages the atoms' charges, and gives any maximum of the density on a bond between two like atoms of a non-metal or metalloid to those atoms.", "The values leave out spin–orbit coupling.", "The remaining notes are on the crystal's structure and ground state.", "Nearly all the compounds of Ra from which the hull is built are copies of like elements' compounds, so a missing competing phase is likelier than usual.", "In our tests on five chlorides and bromides, the gap in r²SCAN with a U was up to 1.5 eV too narrow. We have tested no fluoride, whose gap may be several eV too narrow.", "r²SCAN+U can choose the wrong magnetic order, or give one to a crystal that really has none."], "values": {"mean_charges_e": {"Cs": 0.91, "Ra": 1.77, "Ni": 1.47, "F": -0.82}, "mean_basin_volumes_Å3": {"Cs": 28.2, "Ra": 25.9, "Ni": 8.8, "F": 13.5}}, "structure": {"cell": {"a": 5.913, "c": 21.69}, "sites": [["Cs", "3a", 0, 0, 0], ["Ra", "3a", 0, 0, 0.2151], ["Ra", "3a", 0, 0, 0.4209], ["Ni", "3a", 0, 0, 0.6047], ["Ni", "3a", 0, 0, 0.8264], ["F", "9b", 0.1611, 0.8389, 0.5448], ["F", "9b", 0.167, 0.833, 0.317], ["F", "9b", 0.1639, 0.8361, 0.7796]], "relaxed_in": "r²SCAN+U (U = 2.4 eV on Ni)", "starting_structure": "a guess, made by putting other elements into another crystal's structure, with its cell estimated from like compounds, by learned potentials and a fit to DFT's volumes"}, "ground_state": {"method": "r²SCAN+U", "program": "our DFT code", "energy_above_hull_meV_per_atom": 5, "magnetic_order": "ferrimagnetic"}, "notes_on_the_results": {"notes": ["The remaining notes are on the crystal's structure and ground state.", "Its opposed Ni moments are equal, as in an antiferromagnet, and it counts as ferrimagnetic only because no symmetry relates their sites."]}, "run_times": {"this_property": ["Our DFT code, r²SCAN+U single point with Bader charges (14 atoms, 196 k-points, spin-polarised): 2.7 min on 4 vCPUs (Intel Xeon)."]}}